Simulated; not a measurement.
{"formula": "Si", "crystal": "Si", "space_group": "Fd-3m", "property": "how much a point defect lowers the lattice thermal conductivity", "of": {"defect": "Gd on Si's site", "site": "8a (0.125, 0.125, 0.125)", "charge": -1, "unpaired_electrons": 0, "masses_amu": {"Gd": 157.2, "Si": 28.1}, "1e20_per_cm3_as_percent_of_the_atoms": 0.2}, "method": {"programs": "VASP 6.6.1, with our own scripts for the relaxations and force constants", "steps": ["The defect's spin and starting structure were taken from a separate search of ours in VASP, among several structures. By that search's energies in r²SCAN, set against HSE06's band edges, this is its stable charge for Fermi levels from 0.72 to 1.14 eV above the valence-band top, in a gap of 1.14 eV.", "The aim was to relax it in r²SCAN in supercells of 64 and 216 sites, and in HSE06 and PBEsol in 64, in a uniform background charge, and to take its force constants from moving the nearby atoms by ±0.02 Å, for its scattering of phonons. The runs have a cutoff of 420 eV and one k-point, away from Γ, but for r²SCAN's relaxation in the small supercell, which has 4 symmetric ones."], "sites_in_the_supercells": {"small": 64, "large": 216}}, "no_result": "Its force constants in r²SCAN, in the small supercell, leave one distortion unstable, but relaxing along that gained under 1 meV. So either its well is too flat for these force constants to resolve, or the single k-point has softened it, and no harmonic scattering rates can be given.", "structure": {"host": {"cell_in_Å": {"r²SCAN": {"a": 5.44}, "HSE06": {"a": 5.432}, "PBEsol": {"a": 5.436}}, "sites_in_r²SCAN": [["Si", "8a", 0.125, 0.125, 0.125]], "origin_choice": 2, "starting_structure": "a measured one from the Crystallography Open Database"}}, "notes": ["VASP prints its BRMIX warning once in a charged cell's first, rough run, since that starts from neutral atoms' density. That one is harmless."], "run_times": ["r²SCAN relaxation in VASP, 3 runs (64 atoms): 356 to 857 s each on 32 vCPUs (AMD EPYC).", "r²SCAN relaxation in VASP, 3 runs (64 atoms): 39 to 55 s each on 16 vCPUs (AMD EPYC).", "r²SCAN force constants in VASP, 3 runs (64 atoms): 853 to 1,406 s each on 16 vCPUs (AMD EPYC, Intel Xeon).", "the change in the force constants, and the supercell's stability, 2 runs: 2 s each on 4 vCPUs (AMD EPYC)."]}